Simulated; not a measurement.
{"formula": "AlZrSbO6", "space_group": "P4_2nm", "property": "dielectric response", "method": {"name": "r²SCAN perturbation theory, at 0 K", "program": "dft", "known_error": "In our tests against measurements, in r²SCAN, electronic permittivities under 5, in transition metals' compounds, were typically 10% off (4 crystals), and static ones under 20 were 4% off (85, mostly measured at room temperature)."}, "notes": ["The indices and the reflectance, at normal incidence, hold well below the gap and above the vibrations, and the polarisability is by Clausius and Mossotti's relation. A single permittivity is a mean over directions, and the single index and the reflectance follow from the mean electronic permittivity. The principal indices are listed lowest first, and the birefringence is their spread.", "Tensors have x along a and y in the plane of a and b, and a Born tensor is that of the atom at its site's listed position, with a row for each direction of the field. An element's sites are numbered in the structure's order.", "The listed frequencies are harmonic, at Γ and transverse, with each degenerate set given once. Stability away from Γ wasn't calculated.", "The static permittivity is for a cell that keeps its shape, so it leaves out any part from a piezoelectric strain.", "The values leave out spin–orbit coupling.", "The remaining notes are on the crystal's structure and ground state.", "The gap in r²SCAN is typically 20 to 30% too narrow, by our tests."], "caution": "Some of these results are doubtful; see the notes after them.", "structure": {"cell": {"a": 4.658, "c": 9.209}, "sites": [["Al", "2a", 0, 0, 0], ["Zr", "2a", 0, 0, 0.3315], ["Sb", "2a", 0, 0, 0.6663], ["O", "4c", 0.1839, 0.1839, 0.8373], ["O", "4c", 0.1973, 0.1973, 0.1557], ["O", "4c", 0.2049, 0.2049, 0.5073]], "relaxed_in": "r²SCAN", "starting_structure": "a calculated one from the Alexandria database"}, "values": {"static_permittivity": 16.3, "electronic_permittivity": 4.04, "ionic_permittivity": 12.3, "refractive_index": 2.01, "principal_refractive_indices": [1.97, 1.97, 2.085], "birefringence": 0.115, "reflectance_below_the_gap": 0.112, "electronic_polarisability_Å3_per_formula_unit": 12.0, "static_permittivity_tensor": [[17.3, 0, 0], [0, 17.3, 0], [0, 0, 14.3]], "electronic_permittivity_tensor": [[3.88, 0, 0], [0, 3.88, 0], [0, 0, 4.35]], "born_charges_e": [{"site": "Al", "mean": 3.34, "tensor": [[3.26, -0.39, 0], [-0.39, 3.26, 0], [0, 0, 3.5]]}, {"site": "Zr", "mean": 5.5, "tensor": [[5.2, -0.45, 0], [-0.45, 5.2, 0], [0, 0, 6.1]]}, {"site": "Sb", "mean": 4.92, "tensor": [[4.83, -0.51, 0], [-0.51, 4.83, 0], [0, 0, 5.1]]}, {"site": "O1", "mean": -2.32, "tensor": [[-2.43, -1.02, -0.18], [-1.02, -2.43, -0.18], [-0.1, -0.1, -2.08]]}, {"site": "O2", "mean": -2.33, "tensor": [[-2.26, -0.92, 0.3], [-0.92, -2.26, 0.3], [0.41, 0.41, -2.46]]}, {"site": "O3", "mean": -2.24, "tensor": [[-1.95, -0.62, -0.18], [-0.62, -1.95, -0.18], [-0.2, -0.2, -2.81]]}], "infrared_active_frequencies_cm-1": [86, 171, 206, 282, 291, 296, 320, 346, 378, 403, 442, 454, 480, 517, 539, 554, 582, 582, 606, 638, 704, 796], "permittivity_that_each_adds": [1.3, 0.45, 1.33, 0.9, 1.57, 0.67, 0.29, 1.34, 0.28, 1.38, 0.05, 1.17, 0.06, 0.4, 0.05, 0.01, 0.33, 0.05, 0.67, 0.0, 0.0, 0.01], "other_optical_frequencies_cm-1": [140, 176, 220, 253, 263, 343, 383, 409, 434, 527, 536, 690, 707, 720, 815], "highest_polar_longitudinal_frequency_cm-1": 808}, "ground_state": {"method": "r²SCAN", "program": "dft", "energy_above_hull_meV_per_atom": 60, "magnetic_order": "none"}, "notes_on_the_results": {"notes": ["The k-mesh may be coarse for the vibrations. It wasn't refined further, since a small error in their forces would change the static permittivity by under 4%.", "Of the 12.3 that the ions add to the mean permittivity, 1.57 comes from the vibration at 291 cm⁻¹ (kinetic energy 81% O and 14% Zr), 1.38 from that at 403 cm⁻¹ (48% O, 34% Sb and 14% Al) and 1.34 from that at 346 cm⁻¹ (85% Al and 12% O). The lowest vibration that adds 0.1 or more is at 86 cm⁻¹ (64% Zr and 29% Sb), and adds 1.30. The polar vibrations' mean frequency, weighted by what each adds and taken over inverse squares, is 204 cm⁻¹.", "The lowest optical vibration's kinetic energy is 64% Zr and 29% Sb, and the highest one's 99% O."]}, "run_times": {"this_property": ["r²SCAN DFPT Γ-point phonons, permittivity and Born charges with their ground state (18 atoms, 75 k-points, further k-points of its own for the field's response): 54 s on 16 vCPUs (Intel Xeon)."]}}